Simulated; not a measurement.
{"material": "amorphous Zr₀.₆Si₀.₄O₁.₇₁N₀.₁₉ on GaN", "family": "amorphous insulators on GaN and silicon carbide", "design": {"channel": "GaN", "host": "Zr", "guest": "Si", "share": 0.4, "nitrogen": 0.1}, "what": "one periodic stack of amorphous Zr₀.₆Si₀.₄O₁.₇₁N₀.₁₉ and GaN(0001), with two interfaces", "formula": "Ga120Zr24H18N128O77Si16", "method": "Quenched from the melt with the learned potential PET-MAD, and partly relaxed in r²SCAN with the channel's inner planes held. The barriers use this stack's line-up, HSE06 edges for the channel, and dielectric-dependent PBE0 edges for the vibrating glass. The channel is two mirrored halves, whose backs are capped with hydrogen and face each other across a gap.", "check_against_measurements": {"summary": "Barriers for holes were compared with 18 photoemission values from three groups, mostly of simple oxides on GaN. A change of insulator within one group's values was 0.63 eV off, against 1.03 eV for predicting no change, but among the metal oxides alone it was hardly better than predicting no change. Barriers for electrons failed the same check (1.6 eV off, no better than no change), and oxynitrides, the interface's own dipole and the other properties are unchecked.", "properties": {"barrier for holes": {"bar": "missed, with an error in a change of 0.63 eV, where 0.5 was allowed and predicting no change gives 1.03", "least_change_taken_as_resolved": "0.65 eV"}}, "failed": {"barrier for electrons": "an error in a change of 1.63 eV, against a bar of 0.50 and 1.60 for predicting no change"}}, "known_limit": "Against 12 measured cases on GaN and SiC, ten of this method's conduction edges were within about 0.8 eV, as often high as low. MgO's was about 3 eV too low, and that of an oxide of Al and Ti 1.5 eV too high. So a change in the barrier for electrons between insulators was no better than predicting none.", "caveats": ["By our own rule, a cell is partly crystallised if its cations' strongest Bragg peak is over half a perfect crystal's. Glassy ones have 0.15 to 0.4 of it, and some lie between.", "The hybrid's gaps of these glasses can miss those of real films by about 2 eV either way. Silica's is 9.9 eV against a measured 8.9 (Afanas'ev and Stesmans, 2000), and MgO's barriers on GaN are 2.3 eV for holes and 0.1 for electrons, against a measured 1.2 and 2.8 (Supardan and colleagues, 2019)."], "against_photoemission": "This very pair wasn't compared. In the check's ZrO₂ on GaN, the insulator's conduction edge over the channel's valence edge is 0.32 eV below one group's measured value, and the barrier for holes is 0.75 eV above one group's measured value. Nitrogen moves the valence edge, and this design may miss by another amount.", "quench_ps": 13.8, "partly_crystallised": false, "strongest_bragg_peak_of_the_cations": 0.241, "barriers_ev": {"electrons": 1.877, "holes": 1.021}, "r2scan_gap_at_one_k_point_ev": 2.135, "largest_force_left_ev_angstrom": 0.084, "structure_from_learned_potential": {"lattice_angstrom": [[9.567, 5.524, 0.0], [-9.567, 5.524, 0.0], [0.0, 0.0, 46.776]], "sites_fractional": [["Ga", 0.9987, 0.4995, 0.6002], ["Ga", 0.1648, 0.8299, 0.5991], ["Ga", 0.0005, 0.9976, 0.599], ["Ga", 0.1689, 0.3325, 0.5991], ["Ga", 0.3357, 0.6677, 0.5983], ["Ga", 0.3362, 0.172, 0.6005], ["Ga", 0.5089, 0.5055, 0.5992], ["Ga", 0.6702, 0.8359, 0.5978], ["Ga", 0.4985, 0.999, 0.5999], ["Ga", 0.6706, 0.3312, 0.601], ["Ga", 0.8345, 0.6651, 0.5984], ["Ga", 0.8394, 0.1686, 0.601], ["N", 0.1657, 0.6638, 0.5855], ["N", 0.3322, 0.0013, 0.5869], ["N", 0.1692, 0.1662, 0.5857], ["N", 0.338, 0.5006, 0.5868], ["N", 0.5024, 0.8364, 0.5856], ["N", 0.5062, 0.3367, 0.5866], ["N", 0.6701, 0.6681, 0.5844], ["N", 0.8367, 0.0035, 0.5856], ["N", 0.6684, 0.1629, 0.587], ["N", 0.8319, 0.4973, 0.5858], ["N", 0.0012, 0.8314, 0.5858], ["N", 0.0039, 0.336, 0.5863], ["Ga", 0.1659, 0.6658, 0.5441], ["Ga", 0.3332, 0.0004, 0.5446], ["Ga", 0.1673, 0.1665, 0.5443], ["Ga", 0.3341, 0.4999, 0.5444], ["Ga", 0.5006, 0.8343, 0.544], ["Ga", 0.5013, 0.3339, 0.5447], ["Ga", 0.6669, 0.6665, 0.5435], ["Ga", 0.834, 0.0012, 0.5442], ["Ga", 0.6672, 0.166, 0.5449], ["Ga", 0.8328, 0.4992, 0.5443], ["Ga", 0.0002, 0.8332, 0.544], ["Ga", 0.0003, 0.3337, 0.5446], ["N", 0.0, 0.5, 0.5306], ["N", 0.1667, 0.8333, 0.5306], ["N", 0.0, 0.0, 0.5306], ["N", 0.1667, 0.3333, 0.5306], ["N", 0.3333, 0.6667, 0.5306], ["N", 0.3333, 0.1667, 0.5306], ["N", 0.5, 0.5, 0.5306], ["N", 0.6667, 0.8333, 0.5306], ["N", 0.5, 0.0, 0.5306], ["N", 0.6667, 0.3333, 0.5306], ["N", 0.8333, 0.6667, 0.5306], ["N", 0.8333, 0.1667, 0.5306], ["Ga", 0.0, 0.5, 0.4888], ["Ga", 0.1667, 0.8333, 0.4888], ["Ga", 0.0, 0.0, 0.4888], ["Ga", 0.1667, 0.3333, 0.4888], ["Ga", 0.3333, 0.6667, 0.4888], ["Ga", 0.3333, 0.1667, 0.4888], ["Ga", 0.5, 0.5, 0.4888], ["Ga", 0.6667, 0.8333, 0.4888], ["Ga", 0.5, 0.0, 0.4888], ["Ga", 0.6667, 0.3333, 0.4888], ["Ga", 0.8333, 0.6667, 0.4888], ["Ga", 0.8333, 0.1667, 0.4888], ["N", 0.1667, 0.6667, 0.4751], ["N", 0.3333, 1.0, 0.4751], ["N", 0.1667, 0.1667, 0.4751], ["N", 0.3333, 0.5, 0.4751], ["N", 0.5, 0.8333, 0.4751], ["N", 0.5, 0.3333, 0.4751], ["N", 0.6667, 0.6667, 0.4751], ["N", 0.8333, 1.0, 0.4751], ["N", 0.6667, 0.1667, 0.4751], ["N", 0.8333, 0.5, 0.4751], ["N", 0.0, 0.8333, 0.4751], ["N", 1.0, 0.3333, 0.4751], ["Ga", 0.1667, 0.6667, 0.4333], ["Ga", 0.3333, 1.0, 0.4333], ["Ga", 0.1667, 0.1667, 0.4333], ["Ga", 0.3333, 0.5, 0.4333], ["Ga", 0.5, 0.8333, 0.4333], ["Ga", 0.5, 0.3333, 0.4333], ["Ga", 0.6667, 0.6667, 0.4333], ["Ga", 0.8333, 1.0, 0.4333], ["Ga", 0.6667, 0.1667, 0.4333], ["Ga", 0.8333, 0.5, 0.4333], ["Ga", 0.0, 0.8333, 0.4333], ["Ga", 1.0, 0.3333, 0.4333], ["N", 0.0, 0.5, 0.4196], ["N", 0.1667, 0.8333, 0.4196], ["N", 0.0, 0.0, 0.4196], ["N", 0.1667, 0.3333, 0.4196], ["N", 0.3333, 0.6667, 0.4196], ["N", 0.3333, 0.1667, 0.4196], ["N", 0.5, 0.5, 0.4196], ["N", 0.6667, 0.8333, 0.4196], ["N", 0.5, 0.0, 0.4196], ["N", 0.6667, 0.3333, 0.4196], ["N", 0.8333, 0.6667, 0.4196], ["N", 0.8333, 0.1667, 0.4196], ["Ga", 0.0, 0.5, 0.3777], ["Ga", 0.1667, 0.8333, 0.3777], ["Ga", 0.0, 0.0, 0.3777], ["Ga", 0.1667, 0.3333, 0.3777], ["Ga", 0.3333, 0.6667, 0.3777], ["Ga", 0.3333, 0.1667, 0.3777], ["Ga", 0.5, 0.5, 0.3777], ["Ga", 0.6667, 0.8333, 0.3777], ["Ga", 0.5, 0.0, 0.3777], ["Ga", 0.6667, 0.3333, 0.3777], ["Ga", 0.8333, 0.6667, 0.3777], ["Ga", 0.8333, 0.1667, 0.3777], ["N", 0.1667, 0.6667, 0.364], ["N", 0.3333, 1.0, 0.364], ["N", 0.1667, 0.1667, 0.364], ["N", 0.3333, 0.5, 0.364], ["N", 0.5, 0.8333, 0.364], ["N", 0.5, 0.3333, 0.364], ["N", 0.6667, 0.6667, 0.364], ["N", 0.8333, 1.0, 0.364], ["N", 0.6667, 0.1667, 0.364], ["N", 0.8333, 0.5, 0.364], ["N", 0.0, 0.8333, 0.364], ["N", 1.0, 0.3333, 0.364], ["H", 0.3333, 1.0, 0.3422], ["H", 0.1667, 0.1667, 0.3422], ["H", 0.3333, 0.5, 0.3422], ["H", 0.5, 0.8333, 0.3422], ["H", 0.6667, 0.6667, 0.3422], ["H", 0.6667, 0.1667, 0.3422], ["H", 0.8333, 0.5, 0.3422], ["H", 0.0, 0.8333, 0.3422], ["H", 1.0, 0.3333, 0.3422], ["Ga", 0.9982, 0.4983, 0.0008], ["Ga", 0.1661, 0.83, 0.9999], ["Ga", 0.9984, 0.9979, 0.0017], ["Ga", 0.1672, 0.3367, 0.0024], ["Ga", 0.33, 0.6658, 0.9956], ["Ga", 0.334, 0.1642, 0.0015], ["Ga", 0.4982, 0.5006, 0.9998], ["Ga", 0.6657, 0.8295, 0.0003], ["Ga", 0.5, 0.9994, 0.999], ["Ga", 0.6671, 0.3343, 0.9996], ["Ga", 0.8327, 0.6638, 0.0025], ["Ga", 0.8329, 0.1663, 0.9998], ["N", 0.1679, 0.6655, 0.0137], ["N", 0.3336, 0.9973, 0.0138], ["N", 0.1668, 0.1664, 0.0142], ["N", 0.3352, 0.5047, 0.0136], ["N", 0.4989, 0.8314, 0.0116], ["N", 0.4991, 0.3345, 0.013], ["N", 0.6637, 0.6652, 0.0146], ["N", 0.8299, 0.9966, 0.014], ["N", 0.6646, 0.1651, 0.0137], ["N", 0.8317, 0.4972, 0.0147], ["N", 0.0013, 0.8324, 0.0139], ["N", 0.9979, 0.3312, 0.0142], ["Ga", 0.1678, 0.6666, 0.055], ["Ga", 0.3337, 0.9992, 0.0555], ["Ga", 0.1669, 0.1667, 0.0559], ["Ga", 0.3345, 0.5021, 0.0552], ["Ga", 0.4992, 0.8326, 0.0544], ["Ga", 0.5005, 0.3341, 0.0553], ["Ga", 0.6659, 0.6666, 0.0559], ["Ga", 0.8324, 0.9995, 0.0556], ["Ga", 0.6661, 0.1662, 0.0552], ["Ga", 0.8331, 0.499, 0.0559], ["Ga", 0.0008, 0.8332, 0.0557], ["Ga", 0.9993, 0.333, 0.0558], ["N", 0.0, 0.5, 0.0692], ["N", 0.1667, 0.8333, 0.0692], ["N", 0.0, 0.0, 0.0692], ["N", 0.1667, 0.3333, 0.0692], ["N", 0.3333, 0.6667, 0.0692], ["N", 0.3333, 0.1667, 0.0692], ["N", 0.5, 0.5, 0.0692], ["N", 0.6667, 0.8333, 0.0692], ["N", 0.5, 0.0, 0.0692], ["N", 0.6667, 0.3333, 0.0692], ["N", 0.8333, 0.6667, 0.0692], ["N", 0.8333, 0.1667, 0.0692], ["Ga", 0.0, 0.5, 0.111], ["Ga", 0.1667, 0.8333, 0.111], ["Ga", 0.0, 0.0, 0.111], ["Ga", 0.1667, 0.3333, 0.111], ["Ga", 0.3333, 0.6667, 0.111], ["Ga", 0.3333, 0.1667, 0.111], ["Ga", 0.5, 0.5, 0.111], ["Ga", 0.6667, 0.8333, 0.111], ["Ga", 0.5, 0.0, 0.111], ["Ga", 0.6667, 0.3333, 0.111], ["Ga", 0.8333, 0.6667, 0.111], ["Ga", 0.8333, 0.1667, 0.111], ["N", 0.1667, 0.6667, 0.1247], ["N", 0.3333, 1.0, 0.1247], ["N", 0.1667, 0.1667, 0.1247], ["N", 0.3333, 0.5, 0.1247], ["N", 0.5, 0.8333, 0.1247], ["N", 0.5, 0.3333, 0.1247], ["N", 0.6667, 0.6667, 0.1247], ["N", 0.8333, 1.0, 0.1247], ["N", 0.6667, 0.1667, 0.1247], ["N", 0.8333, 0.5, 0.1247], ["N", 0.0, 0.8333, 0.1247], ["N", 1.0, 0.3333, 0.1247], ["Ga", 0.1667, 0.6667, 0.1666], ["Ga", 0.3333, 1.0, 0.1666], ["Ga", 0.1667, 0.1667, 0.1666], ["Ga", 0.3333, 0.5, 0.1666], ["Ga", 0.5, 0.8333, 0.1666], ["Ga", 0.5, 0.3333, 0.1666], ["Ga", 0.6667, 0.6667, 0.1666], ["Ga", 0.8333, 1.0, 0.1666], ["Ga", 0.6667, 0.1667, 0.1666], ["Ga", 0.8333, 0.5, 0.1666], ["Ga", 0.0, 0.8333, 0.1666], ["Ga", 1.0, 0.3333, 0.1666], ["N", 0.0, 0.5, 0.1803], ["N", 0.1667, 0.8333, 0.1803], ["N", 0.0, 0.0, 0.1803], ["N", 0.1667, 0.3333, 0.1803], ["N", 0.3333, 0.6667, 0.1803], ["N", 0.3333, 0.1667, 0.1803], ["N", 0.5, 0.5, 0.1803], ["N", 0.6667, 0.8333, 0.1803], ["N", 0.5, 0.0, 0.1803], ["N", 0.6667, 0.3333, 0.1803], ["N", 0.8333, 0.6667, 0.1803], ["N", 0.8333, 0.1667, 0.1803], ["Ga", 0.0, 0.5, 0.2221], ["Ga", 0.1667, 0.8333, 0.2221], ["Ga", 0.0, 0.0, 0.2221], ["Ga", 0.1667, 0.3333, 0.2221], ["Ga", 0.3333, 0.6667, 0.2221], ["Ga", 0.3333, 0.1667, 0.2221], ["Ga", 0.5, 0.5, 0.2221], ["Ga", 0.6667, 0.8333, 0.2221], ["Ga", 0.5, 0.0, 0.2221], ["Ga", 0.6667, 0.3333, 0.2221], ["Ga", 0.8333, 0.6667, 0.2221], ["Ga", 0.8333, 0.1667, 0.2221], ["N", 0.1667, 0.6667, 0.2358], ["N", 0.3333, 1.0, 0.2358], ["N", 0.1667, 0.1667, 0.2358], ["N", 0.3333, 0.5, 0.2358], ["N", 0.5, 0.8333, 0.2358], ["N", 0.5, 0.3333, 0.2358], ["N", 0.6667, 0.6667, 0.2358], ["N", 0.8333, 1.0, 0.2358], ["N", 0.6667, 0.1667, 0.2358], ["N", 0.8333, 0.5, 0.2358], ["N", 0.0, 0.8333, 0.2358], ["N", 1.0, 0.3333, 0.2358], ["H", 0.3333, 1.0, 0.2576], ["H", 0.1667, 0.1667, 0.2576], ["H", 0.3333, 0.5, 0.2576], ["H", 0.5, 0.8333, 0.2576], ["H", 0.6667, 0.6667, 0.2576], ["H", 0.6667, 0.1667, 0.2576], ["H", 0.8333, 0.5, 0.2576], ["H", 0.0, 0.8333, 0.2576], ["H", 1.0, 0.3333, 0.2576], ["N", 0.8175, 0.1491, 0.9598], ["Zr", 0.8356, 0.0085, 0.9374], ["Zr", 0.8503, 0.3251, 0.6703], ["O", 0.8065, 0.3363, 0.741], ["Si", 0.8556, 0.6956, 0.8975], ["O", 0.6642, 0.9867, 0.9149], ["O", 0.4745, 0.9438, 0.7268], ["O", 0.6292, 0.1396, 0.7835], ["O", 0.9773, 0.7873, 0.6926], ["O", 0.3738, 0.2154, 0.639], ["O", 0.1334, 0.4737, 0.9104], ["O", 0.8631, 0.0389, 0.8057], ["O", 0.5175, 0.5312, 0.9587], ["Si", 0.6286, 0.1729, 0.8167], ["Si", 0.8351, 0.8837, 0.8174], ["O", 0.317, 0.3782, 0.7373], ["Zr", 0.3295, 0.2032, 0.7234], ["O", 0.7107, 0.6499, 0.9152], ["Zr", 0.8457, 0.5031, 0.8408], ["Zr", 0.998, 0.641, 0.6712], ["N", 0.0003, 0.1302, 0.908], ["Zr", 0.4697, 0.8113, 0.9237], ["O", 0.2964, 0.3196, 0.9135], ["O", 0.1942, 0.3475, 0.9633], ["O", 0.805, 0.7928, 0.7343], ["O", 0.4422, 0.4512, 0.7864], ["O", 0.7881, 0.2387, 0.8969], ["Zr", 0.319, 0.9906, 0.9339], ["O", 0.9861, 0.9151, 0.8276], ["O", 0.9263, 0.3093, 0.7975], ["Si", 0.9088, 0.1103, 0.7221], ["Si", 0.1475, 0.0327, 0.8336], ["Si", 0.9006, 0.1883, 0.8205], ["O", 0.3173, 0.1399, 0.9617], ["O", 0.7165, 0.7221, 0.6834], ["O", 0.0021, 0.5118, 0.9623], ["O", 0.6705, 0.2882, 0.6397], ["N", 0.7863, 0.7634, 0.79], ["O", 0.8458, 0.5758, 0.7537], ["Zr", 0.2978, 0.3887, 0.8161], ["Zr", 0.6376, 0.1248, 0.741], ["Si", 0.8584, 0.8218, 0.702], ["N", 0.7565, 0.0211, 0.7407], ["O", 0.8044, 0.6556, 0.9644], ["O", 0.5395, 0.7883, 0.7974], ["Zr", 0.1325, 0.4037, 0.716], ["Zr", 0.6004, 0.0652, 0.8749], ["Si", 0.3323, 0.9029, 0.7103], ["O", 0.9161, 0.8644, 0.8928], ["N", 0.9424, 0.2336, 0.6952], ["O", 0.494, 0.0014, 0.9578], ["O", 0.3459, 0.0457, 0.6962], ["O", 0.1687, 0.7992, 0.6391], ["N", 0.3075, 0.8766, 0.785], ["O", 0.994, 0.0149, 0.9624], ["O", 0.9651, 0.4526, 0.86], ["Zr", 0.3381, 0.6993, 0.7831], ["Zr", 0.1753, 0.1818, 0.9417], ["O", 0.682, 0.8169, 0.6358], ["O", 0.7504, 0.1527, 0.8365], ["Zr", 0.0253, 0.1489, 0.6623], ["O", 0.2952, 0.7936, 0.684], ["O", 0.0424, 0.828, 0.7718], ["O", 0.54, 0.5405, 0.6408], ["O", 0.3386, 0.7647, 0.8283], ["Zr", 0.6887, 0.4284, 0.7227], ["O", 0.6788, 0.3357, 0.8242], ["Si", 0.6912, 0.6888, 0.6495], ["Zr", 0.6787, 0.8227, 0.76], ["Zr", 0.5075, 0.7365, 0.8428], ["Si", 0.6756, 0.6531, 0.9487], ["O", 0.804, 0.4906, 0.686], ["O", 0.4123, 0.5292, 0.8447], ["O", 0.2977, 0.8209, 0.9122], ["O", 0.1232, 0.5265, 0.7499], ["O", 0.1814, 0.3188, 0.6386], ["O", 0.8199, 0.6664, 0.638], ["Zr", 0.5017, 0.1806, 0.6654], ["Zr", 0.945, 0.4566, 0.7701], ["O", 0.2053, 0.2128, 0.6886], ["O", 0.5915, 0.5256, 0.7377], ["O", 0.2036, 0.8215, 0.7322], ["O", 0.5069, 0.8626, 0.874], ["O", 0.0403, 0.5039, 0.691], ["O", 0.0031, 0.0005, 0.6377], ["Si", 0.8901, 0.6987, 0.7785], ["O", 0.6607, 0.3173, 0.9607], ["O", 0.1781, 0.8288, 0.9601], ["O", 0.9212, 0.9939, 0.6989], ["O", 0.1658, 0.0143, 0.9152], ["O", 0.2953, 0.492, 0.6888], ["O", 0.0203, 0.2464, 0.8451], ["O", 0.2464, 0.0581, 0.7527], ["O", 0.2311, 0.5109, 0.8], ["Si", 0.3207, 0.8174, 0.6499], ["O", 0.7165, 0.8302, 0.8419], ["O", 0.2211, 0.1751, 0.8152], ["O", 0.1439, 0.0845, 0.8655], ["O", 0.0476, 0.2123, 0.7402], ["O", 0.9725, 0.6667, 0.9112], ["O", 0.4878, 0.3351, 0.6894], ["Si", 0.0512, 0.0202, 0.8933], ["O", 0.216, 0.9329, 0.8339], ["Zr", 0.3216, 0.4957, 0.9303], ["Zr", 0.3555, 0.3879, 0.6655], ["Si", 0.3415, 0.9141, 0.821], ["O", 0.6625, 0.2072, 0.6938], ["O", 0.9622, 0.4958, 0.6388], ["Si", 0.4529, 0.5013, 0.7535], ["O", 0.4592, 0.6479, 0.9056], ["O", 0.5257, 0.2446, 0.7381], ["O", 0.9263, 0.6005, 0.8022], ["O", 0.6761, 0.8049, 0.9568], ["O", 0.8074, 0.6169, 0.8668], ["O", 0.4609, 0.6559, 0.7512], ["O", 0.3438, 0.6975, 0.6367], ["Si", 0.2028, 0.9004, 0.7621], ["Zr", 0.6761, 0.1829, 0.9376], ["N", 0.328, 0.6652, 0.9548], ["Zr", 0.1167, 0.6436, 0.934], ["Zr", 0.9902, 0.3159, 0.8855], ["O", 0.4479, 0.9775, 0.6411], ["N", 0.4898, 0.0528, 0.835], ["O", 0.8779, 0.1929, 0.6401], ["O", 0.5011, 0.1057, 0.9062]]}, "structure_after_r2scan": {"lattice_angstrom": [[9.567, 5.524, 0.0], [-9.567, 5.524, 0.0], [0.0, 0.0, 46.776]], "sites_fractional": [["Ga", 0.9978, 0.5, 0.6006], ["Ga", 0.1644, 0.8305, 0.5995], ["Ga", 0.9998, 0.9984, 0.5994], ["Ga", 0.1677, 0.333, 0.5992], ["Ga", 0.3349, 0.6681, 0.5985], ["Ga", 0.3352, 0.1725, 0.6004], ["Ga", 0.5082, 0.5059, 0.5994], ["Ga", 0.6695, 0.8367, 0.5977], ["Ga", 0.4977, 0.9992, 0.6], ["Ga", 0.6693, 0.331, 0.6009], ["Ga", 0.8335, 0.6655, 0.5987], ["Ga", 0.838, 0.1688, 0.6011], ["N", 0.165, 0.6645, 0.5857], ["N", 0.3316, 0.0017, 0.587], ["N", 0.1681, 0.1668, 0.5858], ["N", 0.3374, 0.5011, 0.587], ["N", 0.5014, 0.8367, 0.5856], ["N", 0.5055, 0.3374, 0.5866], ["N", 0.6694, 0.6685, 0.5845], ["N", 0.8363, 0.0041, 0.5856], ["N", 0.6672, 0.1629, 0.587], ["N", 0.8312, 0.4978, 0.5859], ["N", 0.0009, 0.832, 0.5861], ["N", 0.0028, 0.3366, 0.5864], ["Ga", 0.1657, 0.6658, 0.5443], ["Ga", 0.333, 0.0004, 0.5447], ["Ga", 0.167, 0.1665, 0.5444], ["Ga", 0.334, 0.5, 0.5445], ["Ga", 0.5004, 0.8344, 0.544], ["Ga", 0.5013, 0.3341, 0.5447], ["Ga", 0.667, 0.6666, 0.5436], ["Ga", 0.8341, 0.0013, 0.5443], ["Ga", 0.667, 0.1659, 0.5448], ["Ga", 0.8328, 0.4993, 0.5444], ["Ga", 0.0002, 0.8333, 0.5443], ["Ga", 0.0002, 0.334, 0.5447], ["N", 0.0, 0.5, 0.5306], ["N", 0.1667, 0.8333, 0.5306], ["N", 0.0, 0.0, 0.5306], ["N", 0.1667, 0.3333, 0.5306], ["N", 0.3333, 0.6667, 0.5306], ["N", 0.3333, 0.1667, 0.5306], ["N", 0.5, 0.5, 0.5306], ["N", 0.6667, 0.8333, 0.5306], ["N", 0.5, 0.0, 0.5306], ["N", 0.6667, 0.3333, 0.5306], ["N", 0.8333, 0.6667, 0.5306], ["N", 0.8333, 0.1667, 0.5306], ["Ga", 0.0, 0.5, 0.4888], ["Ga", 0.1667, 0.8333, 0.4888], ["Ga", 0.0, 0.0, 0.4888], ["Ga", 0.1667, 0.3333, 0.4888], ["Ga", 0.3333, 0.6667, 0.4888], ["Ga", 0.3333, 0.1667, 0.4888], ["Ga", 0.5, 0.5, 0.4888], ["Ga", 0.6667, 0.8333, 0.4888], ["Ga", 0.5, 0.0, 0.4888], ["Ga", 0.6667, 0.3333, 0.4888], ["Ga", 0.8333, 0.6667, 0.4888], ["Ga", 0.8333, 0.1667, 0.4888], ["N", 0.1667, 0.6667, 0.4751], ["N", 0.3333, 1.0, 0.4751], ["N", 0.1667, 0.1667, 0.4751], ["N", 0.3333, 0.5, 0.4751], ["N", 0.5, 0.8333, 0.4751], ["N", 0.5, 0.3333, 0.4751], ["N", 0.6667, 0.6667, 0.4751], ["N", 0.8333, 1.0, 0.4751], ["N", 0.6667, 0.1667, 0.4751], ["N", 0.8333, 0.5, 0.4751], ["N", 0.0, 0.8333, 0.4751], ["N", 1.0, 0.3333, 0.4751], ["Ga", 0.1667, 0.6667, 0.4333], ["Ga", 0.3333, 1.0, 0.4333], ["Ga", 0.1667, 0.1667, 0.4333], ["Ga", 0.3333, 0.5, 0.4333], ["Ga", 0.5, 0.8333, 0.4333], ["Ga", 0.5, 0.3333, 0.4333], ["Ga", 0.6667, 0.6667, 0.4333], ["Ga", 0.8333, 1.0, 0.4333], ["Ga", 0.6667, 0.1667, 0.4333], ["Ga", 0.8333, 0.5, 0.4333], ["Ga", 0.0, 0.8333, 0.4333], ["Ga", 1.0, 0.3333, 0.4333], ["N", 0.0, 0.5, 0.4196], ["N", 0.1667, 0.8333, 0.4196], ["N", 0.0, 0.0, 0.4196], ["N", 0.1667, 0.3333, 0.4196], ["N", 0.3333, 0.6667, 0.4196], ["N", 0.3333, 0.1667, 0.4196], ["N", 0.5, 0.5, 0.4196], ["N", 0.6667, 0.8333, 0.4196], ["N", 0.5, 0.0, 0.4196], ["N", 0.6667, 0.3333, 0.4196], ["N", 0.8333, 0.6667, 0.4196], ["N", 0.8333, 0.1667, 0.4196], ["Ga", 0.0, 0.5, 0.3777], ["Ga", 0.1667, 0.8333, 0.3777], ["Ga", 0.0, 0.0, 0.3777], ["Ga", 0.1667, 0.3333, 0.3777], ["Ga", 0.3333, 0.6667, 0.3777], ["Ga", 0.3333, 0.1667, 0.3777], ["Ga", 0.5, 0.5, 0.3777], ["Ga", 0.6667, 0.8333, 0.3777], ["Ga", 0.5, 0.0, 0.3777], ["Ga", 0.6667, 0.3333, 0.3777], ["Ga", 0.8333, 0.6667, 0.3777], ["Ga", 0.8333, 0.1667, 0.3777], ["N", 0.1667, 0.6667, 0.364], ["N", 0.3333, 1.0, 0.364], ["N", 0.1667, 0.1667, 0.364], ["N", 0.3333, 0.5, 0.364], ["N", 0.5, 0.8333, 0.364], ["N", 0.5, 0.3333, 0.364], ["N", 0.6667, 0.6667, 0.364], ["N", 0.8333, 1.0, 0.364], ["N", 0.6667, 0.1667, 0.364], ["N", 0.8333, 0.5, 0.364], ["N", 0.0, 0.8333, 0.364], ["N", 1.0, 0.3333, 0.364], ["H", 0.3333, 1.0, 0.3422], ["H", 0.1667, 0.1667, 0.3422], ["H", 0.3333, 0.5, 0.3422], ["H", 0.5, 0.8333, 0.3422], ["H", 0.6667, 0.6667, 0.3422], ["H", 0.6667, 0.1667, 0.3422], ["H", 0.8333, 0.5, 0.3422], ["H", 0.0, 0.8333, 0.3422], ["H", 1.0, 0.3333, 0.3422], ["Ga", 0.9981, 0.4993, 0.0007], ["Ga", 0.1654, 0.8301, 0.9998], ["Ga", 0.9975, 0.9984, 0.0016], ["Ga", 0.1671, 0.3369, 0.0026], ["Ga", 0.3293, 0.6661, 0.9956], ["Ga", 0.333, 0.1642, 0.0014], ["Ga", 0.4985, 0.5015, 0.9997], ["Ga", 0.6656, 0.8302, 0.0005], ["Ga", 0.4994, 0.9997, 0.9989], ["Ga", 0.6667, 0.3345, 0.9995], ["Ga", 0.8321, 0.664, 0.0025], ["Ga", 0.8321, 0.1669, 0.9995], ["N", 0.1675, 0.6662, 0.0137], ["N", 0.3331, 0.9974, 0.0137], ["N", 0.1662, 0.1664, 0.0143], ["N", 0.3355, 0.505, 0.0136], ["N", 0.4988, 0.8322, 0.0117], ["N", 0.4985, 0.3347, 0.0129], ["N", 0.6635, 0.6657, 0.0148], ["N", 0.8297, 0.9976, 0.014], ["N", 0.6639, 0.1655, 0.0136], ["N", 0.8312, 0.4974, 0.0147], ["N", 0.0008, 0.833, 0.0138], ["N", 0.9979, 0.3319, 0.0141], ["Ga", 0.1676, 0.6667, 0.055], ["Ga", 0.3336, 0.9991, 0.0553], ["Ga", 0.1668, 0.1667, 0.0558], ["Ga", 0.3345, 0.5022, 0.0551], ["Ga", 0.4991, 0.8328, 0.0544], ["Ga", 0.5004, 0.3342, 0.0551], ["Ga", 0.6658, 0.6666, 0.056], ["Ga", 0.8323, 0.9998, 0.0556], ["Ga", 0.666, 0.1662, 0.0551], ["Ga", 0.833, 0.499, 0.0558], ["Ga", 0.0008, 0.8334, 0.0556], ["Ga", 0.9991, 0.3331, 0.0556], ["N", 0.0, 0.5, 0.0692], ["N", 0.1667, 0.8333, 0.0692], ["N", 0.0, 0.0, 0.0692], ["N", 0.1667, 0.3333, 0.0692], ["N", 0.3333, 0.6667, 0.0692], ["N", 0.3333, 0.1667, 0.0692], ["N", 0.5, 0.5, 0.0692], ["N", 0.6667, 0.8333, 0.0692], ["N", 0.5, 0.0, 0.0692], ["N", 0.6667, 0.3333, 0.0692], ["N", 0.8333, 0.6667, 0.0692], ["N", 0.8333, 0.1667, 0.0692], ["Ga", 0.0, 0.5, 0.111], ["Ga", 0.1667, 0.8333, 0.111], ["Ga", 0.0, 0.0, 0.111], ["Ga", 0.1667, 0.3333, 0.111], ["Ga", 0.3333, 0.6667, 0.111], ["Ga", 0.3333, 0.1667, 0.111], ["Ga", 0.5, 0.5, 0.111], ["Ga", 0.6667, 0.8333, 0.111], ["Ga", 0.5, 0.0, 0.111], ["Ga", 0.6667, 0.3333, 0.111], ["Ga", 0.8333, 0.6667, 0.111], ["Ga", 0.8333, 0.1667, 0.111], ["N", 0.1667, 0.6667, 0.1247], ["N", 0.3333, 1.0, 0.1247], ["N", 0.1667, 0.1667, 0.1247], ["N", 0.3333, 0.5, 0.1247], ["N", 0.5, 0.8333, 0.1247], ["N", 0.5, 0.3333, 0.1247], ["N", 0.6667, 0.6667, 0.1247], ["N", 0.8333, 1.0, 0.1247], ["N", 0.6667, 0.1667, 0.1247], ["N", 0.8333, 0.5, 0.1247], ["N", 0.0, 0.8333, 0.1247], ["N", 1.0, 0.3333, 0.1247], ["Ga", 0.1667, 0.6667, 0.1666], ["Ga", 0.3333, 1.0, 0.1666], ["Ga", 0.1667, 0.1667, 0.1666], ["Ga", 0.3333, 0.5, 0.1666], ["Ga", 0.5, 0.8333, 0.1666], ["Ga", 0.5, 0.3333, 0.1666], ["Ga", 0.6667, 0.6667, 0.1666], ["Ga", 0.8333, 1.0, 0.1666], ["Ga", 0.6667, 0.1667, 0.1666], ["Ga", 0.8333, 0.5, 0.1666], ["Ga", 0.0, 0.8333, 0.1666], ["Ga", 1.0, 0.3333, 0.1666], ["N", 0.0, 0.5, 0.1803], ["N", 0.1667, 0.8333, 0.1803], ["N", 0.0, 0.0, 0.1803], ["N", 0.1667, 0.3333, 0.1803], ["N", 0.3333, 0.6667, 0.1803], ["N", 0.3333, 0.1667, 0.1803], ["N", 0.5, 0.5, 0.1803], ["N", 0.6667, 0.8333, 0.1803], ["N", 0.5, 0.0, 0.1803], ["N", 0.6667, 0.3333, 0.1803], ["N", 0.8333, 0.6667, 0.1803], ["N", 0.8333, 0.1667, 0.1803], ["Ga", 0.0, 0.5, 0.2221], ["Ga", 0.1667, 0.8333, 0.2221], ["Ga", 0.0, 0.0, 0.2221], ["Ga", 0.1667, 0.3333, 0.2221], ["Ga", 0.3333, 0.6667, 0.2221], ["Ga", 0.3333, 0.1667, 0.2221], ["Ga", 0.5, 0.5, 0.2221], ["Ga", 0.6667, 0.8333, 0.2221], ["Ga", 0.5, 0.0, 0.2221], ["Ga", 0.6667, 0.3333, 0.2221], ["Ga", 0.8333, 0.6667, 0.2221], ["Ga", 0.8333, 0.1667, 0.2221], ["N", 0.1667, 0.6667, 0.2358], ["N", 0.3333, 1.0, 0.2358], ["N", 0.1667, 0.1667, 0.2358], ["N", 0.3333, 0.5, 0.2358], ["N", 0.5, 0.8333, 0.2358], ["N", 0.5, 0.3333, 0.2358], ["N", 0.6667, 0.6667, 0.2358], ["N", 0.8333, 1.0, 0.2358], ["N", 0.6667, 0.1667, 0.2358], ["N", 0.8333, 0.5, 0.2358], ["N", 0.0, 0.8333, 0.2358], ["N", 1.0, 0.3333, 0.2358], ["H", 0.3333, 1.0, 0.2576], ["H", 0.1667, 0.1667, 0.2576], ["H", 0.3333, 0.5, 0.2576], ["H", 0.5, 0.8333, 0.2576], ["H", 0.6667, 0.6667, 0.2576], ["H", 0.6667, 0.1667, 0.2576], ["H", 0.8333, 0.5, 0.2576], ["H", 0.0, 0.8333, 0.2576], ["H", 1.0, 0.3333, 0.2576], ["N", 0.8137, 0.1489, 0.9596], ["Zr", 0.833, 0.0085, 0.937], ["Zr", 0.8464, 0.3285, 0.67], ["O", 0.8025, 0.3434, 0.7403], ["Si", 0.8544, 0.6979, 0.8965], ["O", 0.6616, 0.9861, 0.9148], ["O", 0.469, 0.9463, 0.7283], ["O", 0.6227, 0.1453, 0.7831], ["O", 0.9714, 0.7893, 0.6936], ["O", 0.3696, 0.2163, 0.6388], ["O", 0.1311, 0.4749, 0.9102], ["O", 0.8575, 0.0536, 0.8033], ["O", 0.5182, 0.5334, 0.9588], ["Si", 0.6158, 0.1722, 0.8165], ["Si", 0.8357, 0.9025, 0.8163], ["O", 0.3111, 0.38, 0.7382], ["Zr", 0.3226, 0.205, 0.7235], ["O", 0.7153, 0.6633, 0.9153], ["Zr", 0.8337, 0.4988, 0.8403], ["Zr", 0.9931, 0.6448, 0.6714], ["N", 0.998, 0.1281, 0.908], ["Zr", 0.4671, 0.8116, 0.9237], ["O", 0.2965, 0.32, 0.9142], ["O", 0.1921, 0.3457, 0.9636], ["O", 0.7967, 0.7987, 0.7344], ["O", 0.4699, 0.4671, 0.7834], ["O", 0.7825, 0.2374, 0.8964], ["Zr", 0.3145, 0.9891, 0.9337], ["O", 0.989, 0.9402, 0.826], ["O", 0.9199, 0.3273, 0.7989], ["Si", 0.9055, 0.1172, 0.7216], ["Si", 0.1519, 0.0445, 0.8332], ["Si", 0.8922, 0.1979, 0.8199], ["O", 0.3126, 0.137, 0.9618], ["O", 0.7129, 0.7262, 0.6832], ["O", 0.0001, 0.5128, 0.9624], ["O", 0.6663, 0.2873, 0.6395], ["N", 0.7822, 0.7769, 0.79], ["O", 0.8274, 0.5774, 0.7537], ["Zr", 0.3305, 0.4027, 0.8143], ["Zr", 0.6328, 0.132, 0.7406], ["Si", 0.8525, 0.8258, 0.7023], ["N", 0.7525, 0.0309, 0.7398], ["O", 0.8025, 0.6552, 0.9646], ["O", 0.5334, 0.7998, 0.7956], ["Zr", 0.1276, 0.4102, 0.717], ["Zr", 0.5944, 0.063, 0.8744], ["Si", 0.3301, 0.9056, 0.7105], ["O", 0.9228, 0.8649, 0.8893], ["N", 0.9407, 0.2403, 0.6949], ["O", 0.4912, 0.0007, 0.9578], ["O", 0.3434, 0.0477, 0.6963], ["O", 0.1675, 0.8005, 0.6398], ["N", 0.2955, 0.8736, 0.7844], ["O", 0.99, 0.0151, 0.9625], ["O", 0.9564, 0.4544, 0.8603], ["Zr", 0.3272, 0.6958, 0.7816], ["Zr", 0.1723, 0.1812, 0.9415], ["O", 0.6786, 0.8188, 0.6358], ["O", 0.7409, 0.158, 0.8357], ["Zr", 0.0213, 0.1506, 0.6623], ["O", 0.3018, 0.7982, 0.6843], ["O", 0.032, 0.8249, 0.7703], ["O", 0.5371, 0.5424, 0.6409], ["O", 0.3272, 0.7598, 0.8271], ["Zr", 0.6808, 0.4324, 0.721], ["O", 0.6595, 0.3324, 0.8252], ["Si", 0.6884, 0.6913, 0.6495], ["Zr", 0.6725, 0.8345, 0.7597], ["Zr", 0.5087, 0.7488, 0.8405], ["Si", 0.6756, 0.6564, 0.9488], ["O", 0.7991, 0.493, 0.6849], ["O", 0.4381, 0.5457, 0.8431], ["O", 0.2925, 0.8181, 0.9125], ["O", 0.1216, 0.5352, 0.752], ["O", 0.1783, 0.321, 0.6387], ["O", 0.8178, 0.6692, 0.6382], ["Zr", 0.4966, 0.1811, 0.665], ["Zr", 0.935, 0.4664, 0.7696], ["O", 0.2021, 0.2137, 0.6883], ["O", 0.5829, 0.5337, 0.7313], ["O", 0.1972, 0.8227, 0.7312], ["O", 0.499, 0.8597, 0.8742], ["O", 0.0356, 0.5111, 0.6923], ["O", 0.0, 0.0011, 0.638], ["Si", 0.8773, 0.7035, 0.7782], ["O", 0.6587, 0.3163, 0.9608], ["O", 0.1744, 0.8275, 0.9601], ["O", 0.917, 0.9984, 0.6988], ["O", 0.1633, 0.0141, 0.9149], ["O", 0.2892, 0.4909, 0.6895], ["O", 0.0041, 0.2421, 0.8457], ["O", 0.2374, 0.0581, 0.7522], ["O", 0.2462, 0.5089, 0.7996], ["Si", 0.3201, 0.8187, 0.6501], ["O", 0.719, 0.8551, 0.8411], ["O", 0.238, 0.1881, 0.8154], ["O", 0.1508, 0.0949, 0.8654], ["O", 0.0436, 0.2186, 0.7402], ["O", 0.967, 0.6649, 0.9109], ["O", 0.482, 0.3343, 0.6887], ["Si", 0.0523, 0.0229, 0.8922], ["O", 0.2082, 0.9338, 0.8335], ["Zr", 0.3175, 0.4955, 0.9304], ["Zr", 0.3513, 0.3906, 0.6656], ["Si", 0.3304, 0.9101, 0.8203], ["O", 0.6576, 0.213, 0.6939], ["O", 0.9613, 0.4977, 0.6391], ["Si", 0.4544, 0.5097, 0.7509], ["O", 0.4596, 0.6479, 0.9072], ["O", 0.5197, 0.2522, 0.7381], ["O", 0.911, 0.6035, 0.8021], ["O", 0.6757, 0.807, 0.9577], ["O", 0.7971, 0.6118, 0.8667], ["O", 0.4557, 0.6606, 0.7502], ["O", 0.3425, 0.6986, 0.6369], ["Si", 0.1933, 0.8994, 0.7612], ["Zr", 0.6727, 0.1827, 0.9372], ["N", 0.3252, 0.665, 0.9551], ["Zr", 0.1121, 0.6424, 0.9335], ["Zr", 0.9848, 0.3186, 0.8848], ["O", 0.4463, 0.979, 0.6411], ["N", 0.4811, 0.0448, 0.8345], ["O", 0.8745, 0.1936, 0.6401], ["O", 0.4955, 0.1011, 0.9061]]}, "definitions": "The barrier for holes is the channel's valence edge less the insulator's, and that for electrons is the insulator's conduction edge less the channel's. By our own rule, the glass's valence edge passes over one filled level for every 20 anions, which in oxides usually puts it 0.2 to 0.7 eV under the highest, and with nitrogen can put it further. Its conduction edge passes over up to as many empty levels that are spread over fewer than ten atoms.", "run_times": ["r²SCAN and HSE06 on the channel's crystal (4 atoms): 11 s on 16 vCPUs (Intel Xeon).", "melt, quench and vibrations of the glass with PET-MAD, 6 runs (102 atoms): 2,587 to 2,703 s each on 4 vCPUs (AMD EPYC).", "r²SCAN relaxation of the glass in the DFT code, 6 runs (102 atoms): 166 to 780 s each on 16 vCPUs (AMD EPYC, Intel Xeon).", "levels of the glass in the DFT code, once with HSE06 and twice with dielectric-dependent PBE0, 6 runs (102 atoms): 200 to 334 s each on 16 vCPUs (AMD EPYC, Intel Xeon).", "melt and quench of the insulator on the channel with PET-MAD, 10 runs (293 atoms): 1,430 to 2,795 s each on 16 vCPUs (AMD EPYC, Intel Xeon).", "r²SCAN relaxation of the stack in the DFT code, 10 runs (383 atoms): 269 to 546 s each on 16 vCPUs (AMD EPYC, Intel Xeon)."]}